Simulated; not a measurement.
{"property": "capture of carriers at a defect's level", "host": "zinc-blende GaAs", "formula": "GaAs", "space_group": "F-43m", "defect": "Sn on a site of Ga next to a vacancy of Ga", "symbol": "Sn_Ga–v_Ga", "level": "(-1/-2)", "series": ["Capture at the levels of Sn_Ga–v_Ga in zinc-blende GaAs", "Capture at the (-1/-2) level of Sn_Ga in zinc-blende GaAs, alone and with a neighbouring defect", "Capture at the (-1/-2) level of v_Ga in zinc-blende GaAs, alone and with a neighbouring defect"], "method": "Every value is calculated by DFT, and not measured, in our plane-wave PAW DFT code. Each is under its method's name: the screened hybrid HSE06; DD-r²SCAN, which is r²SCAN with a share of 1/ε∞ = 0.086 of unscreened exact exchange; the middle-range hybrid HISS; or plain r²SCAN, whose gap is too narrow. The cell has 216 sites, on r²SCAN's lattice, with one mean-value k-point and smooth cutoffs centred on 300 eV (HSE06 and HISS) and 360 eV (DD-r²SCAN and r²SCAN). The defect's runs and the band edges take large frozen cores for As. Each charge's start came from a search of many sites, shapes and spins in r²SCAN and HSE06, on an earlier build. HSE06 relaxed those starts. To find two states that a downhill path joins, one charge's structure is then given the other charge and relaxed. Each method relaxed both states at those spins, and followed each along the line through the minima, with closed shells kept unpolarised. Lower electronic states were searched for at both minima's structures, and not at the other points. The points take a looser SCF tolerance than the default, which moved a test's energy by under 0.2 meV. Where the carrier leaves its orbital on the defect, the difference of the two curves is extended as a straight line. Levels have Kumagai and Oba's correction (Phys. Rev. B 89, 195205), and count from that method's own band edges. The ions beyond the cell are added, as a second vibration that a point charge displaces, to the relaxation energies, Huang–Rhys factors, light, barriers and cross-sections. Cross-sections follow Alkauskas, Yan and Van de Walle (Phys. Rev. B 90, 075202), on each method's anharmonic curves. All take HSE06's electron–phonon coupling with the bands within 26 meV of the edge, uncorrected for the cell's charge, and a point charge's Sommerfeld factor at HSE06's harmonic mean mass. That analysis is by our own code. There is no spin–orbit coupling, dispersion term, vibrational entropy or narrowing of the gap by vibrations.", "lab_check": {"result": "This kind missed most of the marks that were set before it was compared with measurements. Only its levels passed. The figures are HSE06's, mostly for Si, Ge and GaN, and no gate oxide or silicon nitride was checked.", "levels": "Passed in HSE06 and DD-r²SCAN, and missed in the other two. 55 of 57 were found, and missed by 0.13 eV on average (10% of the gap), and by up to 0.67. DD-r²SCAN's missed by 0.13, HISS's by 0.18 and r²SCAN's by 0.28. Differences within a host missed by 0.14 eV, which is 90% of their mean size, though those over 0.2 eV had the right sign in 93% of pairs. The only three in oxides (Ga₂O₃ and ZnO) were all about 0.4 eV too shallow (34 to 71% of their depth). HSE06's gaps of GaN and AlN are 8% too narrow, and the other hybrids' 5 to 16% too wide. Oxides' gaps may be further off.", "relaxation_energies": "Missed. 20 were too large by 0.17 eV on average (53% of the measured mean), as an offset and not a factor, and the other hybrids' were larger still. In GaN about 0.07 eV of that comes from how the measured ones are defined. Changes within a host were good to 28%, and those over 0.1 eV had the right sign in 96% of pairs. Ten phonon energies were 37% too low, largely as they leave out the ions beyond the cell.", "light": "Missed. All 16 energies were too low, by 0.45 eV on average (17%; DD-r²SCAN's missed by 12% and HISS's by 11%) and by up to 1.3 in ZnO, though changes over 0.2 eV within a host all had the right sign. Ten widths in GaN were within 11% on average, but their order was unreliable.", "cross_sections": "Missed badly. 30 of 44 got a value. The 16 that release under three times their relaxation energy were off by a median factor of 10, and by up to 10⁵. The other 14 were off by a median factor of about 6,000, and by up to 10¹⁰ or more, nearly all too low, as were all 7 at attractive centres.", "barriers": "Missed. The cross-sections' own had a value for only 11, which missed by 0.02 eV on average, or as much as their size. Of the 16 classical barriers on the curves, 8 were under 0.1 eV, and the rest were 0.12 to 2.3 eV. So a high barrier or a small cross-section here doesn't show that the real capture is slow."}, "known_error": "A random sample, of 69 levels of 25 defects, was repeated in HSE06 in a cell about twice as large, at one k-point. In gaps over 2 eV the levels moved by 0.3% of the gap on average, the relaxation energies by 1.5% of their mean and the barriers by 5% of theirs. In narrower gaps those were 1.3%, 7% and 27%, the last mostly in a few cases. Cross-sections typically moved under twofold, but at worst by over 10⁵ (in Ge). By the later, fuller set of those repeats, about one in nine distances between the minima, and one in seven Huang–Rhys factors, moved by 10% or more. Searching 26 crossings in all coordinates changed their barriers by about 20% of their mean, and lowered 5 by over 0.1 eV. In a small cell, VASP's HSE06 repeated 172 sums of the two relaxation energies to 0.3% of their mean in the wider gaps, and to 0.5% in the narrower. In one more it ended in another electronic state, and was 55% higher. A barrier that rests on an extended curve is rough. Searching 61 defects again, with three times the random moves, found a lower state at 7 of their 183 stable charges (4%).", "definitions": "Q is the mass-weighted distance along the straight line from the higher charge's minimum (x = 0) to the lower's (x = 1). A charge's relaxation energy is its energy at the other's structure above its own minimum. Its phonon energy is from the cell's curvature along Q about that minimum, and its Huang–Rhys factor counts the phonons in its relaxation. A barrier on the curves is the least classical energy at which the two states meet, with the carrier at its band's edge. Tunnelling or a crossing off the line can make a real activation energy far lower, and a repulsive centre's field adds to it. Marcus's is (released − λ)²/4λ, for the mean relaxation energy λ, where the two are within twofold. A capture is inverted if it releases more than the final charge's relaxation energy. Light's energies are vertical ones, between the level and that band's edge. They're given where they lie in the gap and both charges keep the carrier on the defect, and don't show that it glows. A width is at half height, for a Gaussian. It takes one vibration along the line for all those in the cell, and so is narrower than they would give wherever soft and stiff ones both take part. A cross-section is for direct capture by many phonons alone, into one final structure, and is the coefficient over √(3kT/m), with the density-of-states mass. It leaves out capture through excited or hydrogen-like states, other vibrations, Auger capture and light, so a real one can be far larger. The carrier is taken to be in its band, though many oxides trap holes by themselves. A host's atom between the sites, with an empty site beside it, has sometimes just swung aside by about 1 Å, with its bonds whole. A small v is a vacancy.", "notes_with_values_in_HSE06_unless_they_name_another_method": ["Some of these results are doubtful; see the notes after them."], "band_gap_eV": {"HSE06": 1.35, "DD-r²SCAN": 1.35, "HISS": 1.72, "r²SCAN": 0.96}, "level_above_valence_band_eV": {"HSE06": 0.5, "DD-r²SCAN": 0.53, "HISS": 0.7, "r²SCAN": 0.37}, "distance_between_the_minima_u½Å": {"HSE06": 3.08, "DD-r²SCAN": 2.97, "HISS": 3.8, "r²SCAN": 2.14}, "longest_move_of_an_atom_Å": {"HSE06": 0.21, "DD-r²SCAN": 0.2, "HISS": 0.3, "r²SCAN": 0.12}, "part_of_each_relaxation_energy_from_ions_beyond_the_cell_eV": 0.01, "states": [{"charge": -1, "net_spin_μB": 1, "structure_in_HSE06": "One Sn lies on a 4-fold site of Ga, with 4 As at 2.58 to 2.61 Å. A 4-fold site of Ga is empty, 3.90 Å from the Sn.", "relaxation_is_a_rough_one_from_an_extended_curve_in": "HSE06 and DD-r²SCAN", "relaxation_energy_eV": {"HSE06": 0.14, "DD-r²SCAN": 0.13, "HISS": 0.23, "r²SCAN": 0.07}, "phonon_energy_meV": {"HSE06": 11, "DD-r²SCAN": 11, "HISS": 12, "r²SCAN": 11}, "Huang_Rhys_factor": {"HSE06": 12.0, "DD-r²SCAN": 11.0, "HISS": 18.0, "r²SCAN": 5.9}}, {"charge": -2, "net_spin_μB": 0, "structure_in_HSE06": "One Sn lies on a 4-fold site of Ga, with 4 As at 2.58 to 2.62 Å. A 4-fold site of Ga is empty, 3.88 Å from the Sn.", "relaxation_energy_eV": {"HSE06": 0.22, "DD-r²SCAN": 0.22, "HISS": 0.35, "r²SCAN": 0.12}, "phonon_energy_meV": {"HSE06": 14, "DD-r²SCAN": 14, "HISS": 14, "r²SCAN": 14}, "Huang_Rhys_factor": {"HSE06": 16.0, "DD-r²SCAN": 15.0, "HISS": 24.0, "r²SCAN": 7.9}}], "electron_capture": {"reaction": "Sn_Ga–v_Ga(-1) + e⁻ → Sn_Ga–v_Ga(-2)", "centre": "repulsive", "energy_released_eV": {"HSE06": 0.85, "DD-r²SCAN": 0.81, "HISS": 1.02, "r²SCAN": 0.59}, "barrier_rests_on_an_extended_curve_in": "HSE06, DD-r²SCAN and HISS", "barrier_on_the_curves_eV": {"HSE06": 0.27, "DD-r²SCAN": 0.25, "HISS": 0.29, "r²SCAN": 0.22}, "Marcus's_barrier_eV": {"HSE06": 0.62, "DD-r²SCAN": 0.6, "HISS": 0.45, "r²SCAN": 0.63}, "emitted_light_eV": {"HSE06": 0.62, "DD-r²SCAN": 0.6, "HISS": 0.66, "r²SCAN": 0.47}, "its_width_at_0_K_eV": {"HSE06": 0.15, "DD-r²SCAN": 0.15, "HISS": 0.18, "r²SCAN": 0.11}, "absorbed_light_that_frees_the_carrier_eV": {"HISS": 1.25, "r²SCAN": 0.66}, "doubts_on_the_cross_section": "In HSE06 the capture releases over three times its relaxation energy, where one vibration gives far too little, and other routes usually take over.", "direct_multiphonon_cross_section_at_300_K_cm²": {"HSE06": 4.7e-21, "DD-r²SCAN": 1.1e-20, "HISS": 2.7e-21, "r²SCAN": 2.9e-20}, "its_range_among_the_hybrids_in_decades": 0.6, "in_HSE06": {"coupling_eV_per_u½Å": 0.0032, "coupling_taken_at": "Sn_Ga–v_Ga(-1)", "Sommerfeld_factor_at_300_K": 0.24, "coefficient_at_300_K_cm³_per_s": 2.2e-13, "cross_section_cm²": {"150 K": 5.2e-24, "450 K": 8.7e-20}, "its_activation_energy_near_300_K_eV": 0.21}}, "hole_capture": {"reaction": "Sn_Ga–v_Ga(-2) + h⁺ → Sn_Ga–v_Ga(-1)", "centre": "attractive", "energy_released_eV": {"HSE06": 0.5, "DD-r²SCAN": 0.53, "HISS": 0.7, "r²SCAN": 0.37}, "barrier_rests_on_an_extended_curve_in": "HSE06, DD-r²SCAN, HISS and r²SCAN", "barrier_on_the_curves_eV": {"HSE06": "0.2 to 0.3, by where the extension begins", "DD-r²SCAN": "0.3 to 0.4, by where the extension begins", "HISS": "0.3 to 0.5, by where the extension begins", "r²SCAN": "0.3 to 0.6, by where the extension begins"}, "Marcus's_barrier_eV": {"HSE06": 0.14, "DD-r²SCAN": 0.19, "HISS": 0.14, "r²SCAN": 0.19}, "emitted_light_eV": {"HISS": 0.47, "r²SCAN": 0.3}, "its_width_at_0_K_eV": {"HISS": 0.1, "r²SCAN": 0.07}, "absorbed_light_that_frees_the_carrier_eV": {"HSE06": 0.72, "DD-r²SCAN": 0.75, "HISS": 1.05, "r²SCAN": 0.49}, "no_cross_section": "The curves give none."}, "agreement_between_methods": {"the_level_lies": {"in the gap's lower half": "HSE06, DD-r²SCAN, HISS and r²SCAN"}, "the_electron's_capture_is": {"inverted": "HSE06, DD-r²SCAN, HISS and r²SCAN"}, "the_hole's_capture_is": {"inverted": "HSE06, DD-r²SCAN, HISS and r²SCAN"}, "range_of_λ_among_the_hybrids_as_percent_of_its_mean": 56}, "atoms_in_HSE06": {"orbital_that_takes_the_carrier": "By Löwdin's projections at x = 0.5 and one k-point, which can make like atoms differ, it has 34% on As4 (mostly p) and 6% on As2 (mostly p), and 20% on the half of the atoms that is furthest from the defect.", "bonds_and_near_distances_that_change_most_Å_from_-1_to_-2": ["As1–As4 3.662 → 3.490", "As3–As4 3.689 → 3.562", "As2–As4 3.678 → 3.552", "Ga1–As4 2.456 → 2.424", "Ga2–As7 2.472 → 2.504", "Ga1–As10 2.452 → 2.482", "As11–Ga2 2.449 → 2.480", "Ga1–As8 2.457 → 2.488", "As9–Ga3 2.454 → 2.482"], "shortest_distances_between_a_vacancy's_neighbours_Å": ["As–As 3.39 → 3.37 (4.01 in the perfect crystal)", "As–As 3.51 → 3.49 (4.01 in the perfect crystal)", "As–As 3.58 → 3.56 (4.01 in the perfect crystal)", "As–As 3.66 → 3.49 (4.01 in the perfect crystal)", "As–As 3.68 → 3.55 (4.01 in the perfect crystal)", "As–As 3.69 → 3.56 (4.01 in the perfect crystal)"], "columns": "atom | place at x = 0, in Å from the defect's middle | move to x = 1, in Å | moments at x = 0 and 1, in μB | Bader charges likewise", "nearest_atoms": ["Sn1 | -1.38 1.38 -0.04 | 0.03 0.00 0.01 | 0.00 0.00 | 0.82 0.81", "As1 | 0.26 -0.22 -1.24 | -0.01 -0.02 -0.01 | 0.02 0.00 | -0.55 -0.53", "As2 | 0.15 -2.60 1.33 | -0.02 -0.03 -0.04 | 0.05 0.00 | -0.64 -0.63", "As3 | 2.67 -2.60 -1.21 | -0.03 -0.02 -0.02 | 0.04 0.00 | -0.65 -0.64", "As4 | 2.77 -0.02 1.42 | -0.13 -0.10 -0.13 | 0.44 0.00 | -0.57 -0.63", "As5 | -2.90 -0.04 1.54 | 0.01 0.00 0.00 | 0.00 0.00 | -0.80 -0.80", "As6 | -2.94 2.95 -1.44 | 0.01 -0.01 0.01 | 0.00 0.00 | -0.80 -0.80", "As7 | 0.02 2.93 1.52 | 0.03 -0.02 0.02 | 0.00 0.00 | -0.80 -0.80", "Ga1 | 4.19 1.41 0.02 | -0.03 -0.03 0.12 | 0.03 0.00 | 0.79 0.77", "Ga2 | 1.40 1.39 2.88 | 0.12 -0.03 -0.03 | 0.03 0.00 | 0.79 0.77", "Ga3 | 4.19 -1.40 2.85 | -0.05 0.11 -0.05 | 0.02 0.00 | 0.79 0.77", "As8 | 2.79 2.85 -1.40 | 0.02 -0.02 0.03 | 0.00 0.00 | -0.82 -0.82", "As9 | 2.79 -2.81 4.28 | 0.01 0.03 -0.03 | 0.00 0.00 | -0.82 -0.82", "As10 | 5.62 0.02 -1.40 | -0.03 0.02 0.03 | 0.00 0.00 | -0.82 -0.82", "As11 | -0.05 0.02 4.30 | 0.03 0.02 -0.03 | 0.00 0.00 | -0.82 -0.83"]}, "curves_in_HSE06": {"columns": "x | Q in u½Å | the cell's energy in eV above its own minimum, of Sn_Ga–v_Ga(-1) | of Sn_Ga–v_Ga(-2). Brackets mark a point that the curve leaves out, as one charge's electrons are changing their state there or before it, and a dash one that wasn't obtained.", "points": ["-3.86 | -11.91 | 2.590 | –", "-2.85 | -8.80 | 1.396 | (2.705)", "-1.93 | -5.96 | 0.619 | (1.694)", "-1.06 | -3.26 | 0.173 | 0.869", "0.00 | 0.00 | 0.000 | 0.208", "0.25 | 0.77 | 0.008 | 0.117", "0.50 | 1.54 | 0.031 | 0.052", "0.75 | 2.31 | 0.067 | 0.013", "1.00 | 3.08 | (0.114) | 0.000", "1.81 | 5.59 | (0.268) | 0.139", "2.70 | 8.32 | – | 0.596", "3.62 | 11.15 | – | 1.386", "4.63 | 14.27 | – | 2.562"]}, "host_crystal": {"primitive_cell_Å": ["2.8340 -2.8341 0.0000", "-2.8340 0.0000 -2.8340", "2.8340 2.8341 0.0000"], "supercell_matrix": [[3, 6, 3], [3, 0, 3], [3, 0, -3]], "nearest_image_Å": 17, "means_over_directions_in_r²SCAN": {"optical_permittivity": 11.67, "static_permittivity": 13.6, "mean_longitudinal_optical_phonon_meV": 36}, "masses_of_one_band_and_valley_in_HSE06": {"electron": {"density_of_states": 0.061, "harmonic_mean": 0.061}, "hole": {"density_of_states": 0.58, "harmonic_mean": 0.13}}}, "notes_on_the_results": {"notes_with_values_in_HSE06_unless_they_name_another_method": ["In r²SCAN part of the carrier's orbital lies far from the defect's middle, so its values may depend on the cell's size.", "In this host bonds that should be equal can come out slightly unequal. "]}, "run_times": ["HSE06 relaxation and search for lower electronic states in our DFT code, 3 runs (215 atoms): 24 to 42 s each on one H100.", "HSE06 in our DFT code: both charges' relaxations, the points of both curves, and the searches for lower electronic states (215 atoms): 281 s on one H100.", "HSE06 relaxation of the perfect supercell, and band edges in the primitive cell, in our DFT code (216 atoms): 13 s on one H200.", "HSE06 electron–phonon couplings with the band edges in our DFT code (215 atoms): 186 s on one H100.", "DD-r²SCAN in our DFT code: both charges' relaxations, the points of both curves, and the searches for lower electronic states (215 atoms): 347 s on one H100.", "DD-r²SCAN relaxation of the perfect supercell, and band edges in the primitive cell, in our DFT code (216 atoms): 17 s on one H100.", "HISS in our DFT code: both charges' relaxations, the points of both curves, and the searches for lower electronic states (215 atoms): 286 s on one H100.", "HISS relaxation of the perfect supercell, and band edges in the primitive cell, in our DFT code (216 atoms): 24 s on one H100.", "r²SCAN in our DFT code: both charges' relaxations, the points of both curves, and the searches for lower electronic states (215 atoms): 1,915 s on 32 vCPUs (AMD EPYC 9755).", "r²SCAN relaxation of the perfect supercell, and band edges in the primitive cell, in our DFT code (216 atoms): 34 s on 32 vCPUs (AMD EPYC)."]}